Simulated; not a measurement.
{"formula": "BaSrAsCl", "space_group": "R3m", "property": "effective masses", "method": {"name": "r²SCAN+rVV10 without spin–orbit coupling or phonons, as the bare bands' conductivity masses, averaged over each edge's carriers at 300 K", "program": "The DFT code and BoltzTraP2 26.3.1", "known_error": "We have no test on bands as narrow as its holes', whose masses depend strongly on the functional, and whose real carriers often hop as small polarons, while in our tests the electrons' masses of 12 semiconductors were 8% off HSE06's."}, "notes": ["A carrier's mass is the harmonic mean over directions.", "The distance to the next band is the least at one k-point, among the states within 0.1 eV of the edge.", "Spin–orbit coupling splits a degenerate valence top, and can make the holes' density-of-states mass lighter.", "Coordinates of k are in the reciprocal axes of the conventional cell.", "The remaining notes are on the crystal's structure and ground state.", "The gap in r²SCAN+rVV10 is typically 20 to 30% too narrow, by our tests."], "structure": {"cell": {"a": 4.606, "c": 21.706}, "sites": [["Ba", "3a", 0, 0, 0], ["Sr", "3a", 0, 0, 0.4857], ["As", "3a", 0, 0, 0.7477], ["Cl", "3a", 0, 0, 0.2388]], "relaxed_in": "r²SCAN+rVV10", "starting_structure": "a calculated one from the Open Quantum Materials Database"}, "values": {"electron_mass_mₑ": 0.47, "electron_masses_by_direction_mₑ": {"in the ab plane": 0.48, "along c": 0.45}, "electron_density_of_states_mass_mₑ": 1.1, "effective_density_of_conduction_states_at_300_K_per_cm3": 3e+19, "conduction_bottom_at": "zone-boundary point k = (0, 0.5, 1)", "distance_to_the_next_conduction_band_eV": 2.06, "hole_mass_mₑ": 3.1, "hole_masses_by_direction_mₑ": {"in the ab plane": 2.5, "along c": 5.7}, "hole_density_of_states_mass_mₑ": 7.0, "effective_density_of_valence_states_at_300_K_per_cm3": 4.7e+20, "valence_top_at": "Γ", "distance_to_the_next_valence_band_eV": 0.0}, "ground_state": {"method": "r²SCAN+rVV10", "program": "dft", "energy_above_hull_meV_per_atom": 20, "magnetic_order": "none"}, "notes_on_the_results": {"notes": ["Two bands meet at the valence top, to within 5 meV."]}, "run_times": {"this_property": ["r²SCAN+rVV10 single point with band energies, 4 runs (4 atoms, 108 k-points): from 5 s (bands at 58 k-points) to 12 s (bands at 257 k-points) on 4 vCPUs, summing to 35 s.", "r²SCAN+rVV10 single point with band energies, 2 runs (4 atoms, 108 k-points, bands at 320 k-points): 4 to 8 s each on 16 vCPUs (AMD EPYC).", "BoltzTraP2, band interpolation and Boltzmann transport (4 atoms, 3 bands, 687 irreducible k-points): 29 s on 4 vCPUs (AMD EPYC).", "Together these used 7.5 vCPU-minutes."]}}